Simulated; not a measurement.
{"material": "amorphous SiO₂/largely crystalline HfO₂ with an oxide layer of 75% W and 25% Yb", "family": "dipole layers between amorphous silica and largely crystalline hafnia", "design": {"dopant": "W", "codopant": "Yb", "share": 25}, "added_cations_1e14_per_cm2": {"W": 5.44, "Yb": 1.81}, "method": "Learned potentials made this structure. NEP89 quenched the two films, and PET-MAD relaxed them, and then, with every mass set to 25 u, melted the middle of the stack at 5000 K, held it at 3200 K for 4.5 ps, cooled it to 1400 K in 9 ps and then to 100 K, and relaxed it. r²SCAN in VASP at 420 eV (PAW, Γ point, dipole correction) then relaxed it for up to 12 steps, towards 0.12 eV/Å. Atoms tagged 0 stayed where the potentials put them, and those tagged 2 moved as one body. A threshold shift is the vacuum step of a blank, which is the same stack with a layer of HfO₂, less this stack's. The learned potential is poor for open 4f shells, so it melted Lu in place of Yb, and only the DFT relaxation tells the two apart. There Yb is trivalent, with its 4f electrons held in the core, so their levels are left out of the gap. Our DFT code has no PAW file of Eu, Gd or Yb with 4f in the core, so VASP calculated these cells. The undoped ones are our DFT code's.", "check_against_measurements": "This method missed its check: for six elements, differences between mean shifts were 0.32 V off, where 0.25 was allowed and predicting no change gives 0.44. That supports a large change's direction, and not its size. The other quantities are unchecked. No measured shift was compared for W. No measured shift was compared for Yb.", "limits": "There is no silicon channel, gate metal or fixed charge, and the layer was put at the interface by hand. The potentials have no explicit long-range electrostatics. PET-MAD's energies favour large dipoles more than r²SCAN's do, so it probably exaggerates differences between layers. The slab's free faces can set its gap. The melt's height is fixed by an assumed volume for each oxide, which the added thickness mostly repeats.", "note": "This is one small glass. Its step scatters from glass to glass by 0.6 to 1.2 V, depending on the layer, so only the mean of many is a prediction. A state's shares are of its weight inside VASP's PAW spheres, and another division would give other shares.", "zero_of_the_shifts": "The blank only adds HfO₂ to HfO₂, which should shift nothing, yet its vacuum step lies 0.26 ± 0.05 V from that of the stack with no layer, for an unknown cause. So the zero of these shifts is unsure by about that much, and those from the blank were mostly more negative than the measured ones. This layer's mean shift is negative from the blank and positive from the stack with no layer, so the calculation doesn't show which way it moves a threshold.", "threshold_shift_of_all_cells_V": {"mean": -0.183, "standard_error": 0.09, "cells": 126, "mean_from_the_stack_with_no_layer": 0.083}, "r2SCAN": {"vacuum_step_hafnia_less_silica_eV": -1.658, "slab_gap_eV": 2.764, "highest_filled_state_shares": {"O": 0.9, "Si": 0.0, "Hf": 0.1, "W": 0.0, "Yb": 0.0}, "lowest_empty_state_shares": {"O": 0.21, "Si": 0.0, "Hf": 0.05, "W": 0.73, "Yb": 0.0}, "threshold_shift_V": 0.27, "largest_force_left_eV_per_angstrom": 0.208, "dopants": {"W": {"effective_coordination_number": 4.21, "oxygen_bond_angstrom": 1.82, "share_of_its_oxygens_on_Si": 0.04, "share_of_its_oxygens_on_Hf": 0.56}, "Yb": {"effective_coordination_number": 4.58, "oxygen_bond_angstrom": 2.179, "share_of_its_oxygens_on_Si": 0.2, "share_of_its_oxygens_on_Hf": 0.2}}, "Si_O_Si_bridges": 46, "oxygens_on_one_Si": 4, "O_O_bonds": 0}, "structure_from_the_learned_potentials": {"cell_angstrom": [10.5, 10.5, 30.0], "elements": "O O O Si O O Si Si O O O O O O Si O O Si Si O O O Si O O Si Si Si Si O O O Si Si O O O O O O O O O Si O Si O O O O O O Si Si Si O Si O Si O Si O O Si O Si Si O O O O O O O Hf O O O Hf O O O Hf O O O O Hf Hf Hf O Hf Hf Hf O Hf Hf O Hf O Hf Hf O O O Hf Hf O O O O O Hf O O O Hf O O O Hf Hf O Hf O Hf Hf O O O O O O O O O Hf O O O O O O O O O O O O O O O O W Yb O Yb W O O O O O W O W W W O O O O O", "tags": "00101011101100111000011000001111010101111000110011001100011111110000110021212221121112122211212111211121221221111212221222212111111222112222121211111111111111111111111111111", "positions_angstrom": [[1.993, 1.491, 8.744], [4.124, 2.274, 7.347], [2.575, 8.542, 12.416], [9.264, 4.665, 5.823], [8.884, 9.168, 10.142], [5.684, 2.677, 5.316], [4.633, 9.923, 9.429], [3.757, 4.081, 10.931], [7.906, 1.047, 9.982], [8.797, 4.752, 7.377], [8.26, 7.845, 12.427], [0.636, 5.739, 9.522], [2.145, 7.383, 7.807], [10.11, 0.345, 8.499], [6.474, 5.344, 10.441], [0.034, 9.22, 12.181], [3.702, 3.566, 9.425], [0.971, 0.713, 7.736], [4.201, 2.12, 5.741], [4.209, 0.537, 5.379], [8.827, 8.846, 5.832], [3.728, 2.799, 11.874], [8.653, 10.397, 9.109], [0.707, 1.694, 6.454], [6.186, 9.282, 5.812], [2.077, 8.446, 6.574], [9.853, 7.606, 6.142], [4.667, 9.713, 6.2], [4.384, 1.306, 11.947], [5.119, 7.809, 12.173], [7.774, 5.027, 11.387], [6.616, 4.593, 9.017], [0.854, 7.152, 8.772], [8.872, 3.815, 11.146], [7.365, 2.613, 7.446], [5.124, 4.896, 11.191], [4.688, 10.034, 7.788], [4.046, 8.408, 9.794], [0.732, 6.689, 12.037], [1.128, 8.228, 10.0], [3.806, 0.812, 13.367], [10.065, 7.369, 7.768], [2.804, 2.816, 5.168], [7.881, 3.848, 8.364], [4.04, 0.556, 10.467], [7.575, 1.219, 11.57], [1.689, 9.894, 7.179], [1.978, 3.761, 7.445], [10.361, 4.266, 11.541], [6.383, 6.902, 10.089], [3.549, 8.567, 5.899], [7.71, 10.076, 7.836], [3.882, 7.973, 13.214], [0.933, 5.39, 11.093], [2.926, 2.761, 8.314], [8.186, 3.61, 5.149], [1.425, 3.113, 6.06], [6.085, 9.518, 10.165], [8.94, 9.133, 11.784], [8.2, 10.465, 12.367], [5.438, 8.074, 10.616], [8.388, 2.562, 12.028], [6.017, 1.438, 11.922], [1.171, 8.211, 11.638], [9.304, 6.249, 5.406], [7.235, 2.443, 5.824], [7.643, 9.903, 6.225], [7.726, 0.898, 5.533], [8.874, 3.458, 9.572], [2.504, 5.047, 11.13], [0.268, 4.088, 5.489], [0.856, 7.983, 5.591], [8.23, 4.78, 24.798], [8.368, 2.775, 18.685], [1.686, 3.027, 24.422], [1.422, 6.236, 18.627], [8.227, 1.28, 24.794], [0.214, 10.028, 23.037], [9.6, 8.277, 23.323], [3.97, 2.543, 19.764], [6.95, 1.145, 20.695], [0.212, 3.029, 23.035], [5.863, 9.363, 15.831], [8.785, 6.559, 19.149], [9.234, 4.757, 21.094], [2.937, 10.035, 22.839], [3.657, 7.136, 18.894], [1.686, 10.028, 24.424], [1.686, 6.526, 24.418], [6.937, 6.527, 24.426], [0.736, 3.2, 19.44], [2.231, 3.092, 20.747], [4.352, 8.28, 23.32], [0.801, 10.078, 20.853], [2.98, 8.28, 24.79], [8.059, 9.939, 20.684], [7.633, 6.218, 20.737], [2.158, 8.496, 16.97], [6.933, 3.027, 24.423], [1.851, 1.223, 21.126], [8.196, 2.638, 20.616], [10.475, 4.986, 19.465], [0.537, 1.279, 24.85], [5.932, 6.27, 19.63], [2.98, 4.777, 24.788], [9.6, 1.278, 23.323], [7.724, 1.956, 16.933], [5.789, 8.281, 24.851], [5.462, 3.027, 23.032], [3.434, 6.446, 13.706], [9.55, 1.044, 21.136], [6.052, 8.519, 17.675], [5.254, 8.27, 19.604], [2.939, 6.529, 22.834], [4.209, 8.018, 21.254], [5.465, 6.529, 23.036], [4.348, 1.277, 23.323], [0.539, 4.78, 24.848], [4.279, 10.157, 19.246], [8.188, 10.028, 22.839], [6.935, 10.028, 24.422], [9.598, 4.778, 23.323], [8.23, 8.278, 24.796], [5.181, 4.284, 19.636], [0.539, 8.275, 24.849], [2.627, 6.713, 20.745], [8.107, 7.881, 17.615], [5.886, 1.923, 18.068], [1.396, 5.096, 20.962], [1.619, 8.322, 20.801], [6.837, 4.214, 20.704], [8.187, 6.528, 22.84], [0.215, 6.527, 23.029], [5.788, 4.778, 24.847], [9.623, 8.744, 21.221], [1.611, 5.851, 15.951], [4.351, 4.778, 23.318], [5.786, 1.277, 24.849], [2.933, 3.023, 22.835], [2.979, 1.279, 24.798], [3.931, 4.834, 21.062], [8.184, 3.031, 22.838], [7.529, 8.138, 15.575], [5.466, 10.029, 23.03], [8.274, 9.485, 18.758], [10.004, 4.785, 17.41], [1.75, 4.368, 13.392], [3.946, 3.818, 15.074], [6.056, 5.729, 14.558], [7.07, 5.965, 17.051], [2.856, 1.936, 17.493], [9.947, 8.482, 16.815], [6.606, 3.474, 16.052], [4.272, 1.164, 18.237], [7.91, 6.705, 14.057], [9.077, 2.889, 15.639], [3.003, 1.5, 15.247], [2.616, 6.881, 17.336], [1.353, 0.188, 15.779], [4.748, 4.52, 17.724], [4.086, 6.439, 16.316], [9.573, 5.44, 14.654], [9.493, 0.742, 17.016], [5.805, 5.054, 16.232], [1.337, 3.33, 15.563], [10.249, 4.196, 15.772], [0.292, 10.072, 17.081], [2.706, 5.039, 14.621], [4.504, 8.737, 14.479], [4.397, 0.257, 16.554], [6.9, 8.264, 20.809], [0.849, 10.231, 18.789], [6.972, 0.452, 15.898]]}, "structure_after_r2SCAN": {"cell_angstrom": [10.5, 10.5, 30.0], "elements": "O O O Si O O Si Si O O O O O O Si O O Si Si O O O Si O O Si Si Si Si O O O Si Si O O O O O O O O O Si O Si O O O O O O Si Si Si O Si O Si O Si O O Si O Si Si O O O O O O O Hf O O O Hf O O O Hf O O O O Hf Hf Hf O Hf Hf Hf O Hf Hf O Hf O Hf Hf O O O Hf Hf O O O O O Hf O O O Hf O O O Hf Hf O Hf O Hf Hf O O O O O O O O O Hf O O O O O O O O O O O O O O O O W Yb O Yb W O O O O O W O W W W O O O O O", "tags": "00101011101100111000011000001111010101111000110011001100011111110000110021212221121112122211212111211121221221111212221222212111111222112222121211111111111111111111111111111", "positions_angstrom": [[1.993, 1.491, 8.744], [4.124, 2.274, 7.347], [2.576, 8.406, 12.371], [9.264, 4.665, 5.823], [8.902, 9.143, 10.14], [5.684, 2.677, 5.316], [4.653, 9.902, 9.408], [3.77, 4.037, 10.923], [7.926, 1.02, 9.998], [8.797, 4.752, 7.377], [8.262, 7.757, 12.384], [0.619, 5.725, 9.495], [2.145, 7.383, 7.807], [10.11, 0.345, 8.499], [6.467, 5.328, 10.439], [0.026, 9.152, 12.206], [3.741, 3.527, 9.421], [0.971, 0.713, 7.736], [4.201, 2.12, 5.741], [4.209, 0.537, 5.379], [8.827, 8.846, 5.832], [3.788, 2.759, 11.874], [8.663, 10.375, 9.108], [0.707, 1.694, 6.454], [6.186, 9.282, 5.812], [2.077, 8.446, 6.574], [9.853, 7.606, 6.142], [4.667, 9.713, 6.2], [4.396, 1.241, 11.9], [5.144, 7.713, 12.097], [7.753, 4.993, 11.435], [6.61, 4.552, 9.04], [0.854, 7.152, 8.772], [8.858, 3.765, 11.151], [7.365, 2.613, 7.446], [5.108, 4.908, 11.178], [4.688, 10.034, 7.788], [4.079, 8.375, 9.752], [0.698, 6.612, 12.01], [1.116, 8.205, 10.007], [3.777, 0.624, 13.243], [10.065, 7.369, 7.768], [2.804, 2.816, 5.168], [7.881, 3.848, 8.364], [4.056, 0.553, 10.402], [7.581, 1.159, 11.583], [1.689, 9.894, 7.179], [1.978, 3.761, 7.445], [10.348, 4.215, 11.514], [6.439, 6.878, 10.039], [3.549, 8.567, 5.899], [7.71, 10.076, 7.836], [3.875, 7.759, 13.102], [0.92, 5.328, 11.05], [2.926, 2.761, 8.314], [8.186, 3.61, 5.149], [1.425, 3.113, 6.06], [6.106, 9.503, 10.151], [8.936, 9.067, 11.783], [8.206, 10.402, 12.374], [5.479, 8.044, 10.56], [8.378, 2.519, 12.038], [6.025, 1.369, 11.923], [1.146, 8.14, 11.639], [9.304, 6.249, 5.406], [7.235, 2.443, 5.824], [7.643, 9.903, 6.225], [7.726, 0.898, 5.533], [8.856, 3.446, 9.577], [2.484, 4.97, 11.071], [0.268, 4.088, 5.489], [0.856, 7.983, 5.591], [8.2, 4.186, 24.528], [8.444, 2.365, 18.462], [1.656, 2.434, 24.152], [1.372, 5.664, 18.374], [8.198, 0.687, 24.523], [0.185, 9.435, 22.766], [9.571, 7.684, 23.053], [3.985, 2.0, 19.581], [6.989, 0.547, 20.375], [0.183, 2.436, 22.764], [5.923, 8.894, 15.688], [8.78, 5.954, 18.894], [9.235, 4.162, 20.846], [2.908, 9.442, 22.568], [3.654, 6.579, 18.662], [1.657, 9.435, 24.154], [1.657, 5.933, 24.147], [6.908, 5.934, 24.155], [0.75, 2.602, 19.173], [2.223, 2.515, 20.493], [4.323, 7.686, 23.05], [0.833, 9.485, 20.647], [2.951, 7.687, 24.52], [8.084, 9.344, 20.411], [7.636, 5.629, 20.471], [2.121, 8.014, 16.805], [6.904, 2.434, 24.152], [1.842, 0.658, 20.879], [8.197, 2.054, 20.369], [10.448, 4.357, 19.192], [0.508, 0.686, 24.58], [5.926, 5.692, 19.413], [2.951, 4.184, 24.518], [9.571, 0.685, 23.052], [7.758, 1.502, 16.728], [5.76, 7.688, 24.58], [5.433, 2.434, 22.762], [3.446, 6.194, 13.44], [9.55, 0.455, 20.894], [6.084, 7.993, 17.488], [5.259, 7.689, 19.381], [2.91, 5.936, 22.564], [4.2, 7.427, 21.008], [5.436, 5.936, 22.765], [4.318, 0.684, 23.052], [0.51, 4.187, 24.578], [4.379, 9.615, 19.042], [8.159, 9.435, 22.569], [6.906, 9.435, 24.152], [9.569, 4.185, 23.053], [8.201, 7.685, 24.526], [5.193, 3.726, 19.385], [0.51, 7.682, 24.578], [2.625, 6.114, 20.506], [8.125, 7.291, 17.359], [5.941, 1.492, 17.907], [1.377, 4.505, 20.678], [1.624, 7.724, 20.558], [6.841, 3.624, 20.445], [8.158, 5.935, 22.57], [0.185, 5.934, 22.758], [5.759, 4.185, 24.577], [9.628, 8.154, 20.974], [1.541, 5.388, 15.716], [4.322, 4.184, 23.048], [5.757, 0.684, 24.578], [2.904, 2.43, 22.565], [2.95, 0.686, 24.528], [3.928, 4.27, 20.812], [8.155, 2.438, 22.568], [7.51, 7.628, 15.356], [5.437, 9.436, 22.759], [8.334, 8.874, 18.508], [10.034, 4.252, 17.123], [1.751, 4.098, 13.259], [3.987, 3.498, 14.886], [6.089, 5.311, 14.331], [7.022, 5.45, 16.843], [2.878, 1.434, 17.337], [9.936, 7.929, 16.552], [6.621, 2.96, 15.779], [4.331, 0.654, 18.053], [7.936, 6.28, 13.746], [9.091, 2.375, 15.384], [2.905, 1.086, 15.138], [2.563, 6.378, 17.146], [1.34, -0.308, 15.637], [4.736, 4.023, 17.491], [4.003, 5.931, 16.039], [9.536, 4.959, 14.38], [9.461, 0.244, 16.86], [5.782, 4.523, 15.961], [1.342, 2.755, 15.315], [10.278, 3.69, 15.466], [0.241, 9.539, 16.903], [2.796, 4.788, 14.424], [4.444, 8.423, 14.431], [4.461, -0.196, 16.382], [6.915, 7.685, 20.547], [0.83, 9.663, 18.607], [7.015, -0.022, 15.764]]}, "run_times": ["melt and quench of 2 cells with the learned potential PET-MAD, 64 runs (173 atoms): 2,274 to 6,916 s each on 4 vCPUs (AMD EPYC, Intel Xeon).", "r²SCAN relaxation in VASP, 128 runs (173 atoms): 1,358 to 14,206 s each on 16 vCPUs (AMD EPYC, Intel Xeon).", "HSE06 single point in VASP, 4 runs (173 atoms): 2,264 to 3,886 s each on 16 vCPUs (AMD EPYC, Intel Xeon)."]}